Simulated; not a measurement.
{"formula": "VPt2", "space_group": "Immm", "property": "orbital make-up of the electronic states", "method": {"name": "r²SCAN, with Löwdin's projections of the states", "program": "our DFT code", "known_error": "In our tests on 61 crystals, our DFT code and VASP agreed within 0.05 eV on a centre and 1 point on a share nine times in ten, but another choice of orbitals often changes a share by 10 to 60% of itself, and typically moves a centre by 0.1 eV, or by 0.3 for an early metal's d and 0.7 for a metal's p."}, "notes": ["Our DFT code projects the states on free atoms' orbitals, made orthogonal by Löwdin's method, and our own script averages over energy, so counts and shares are approximate.", "A shell's centre is the mean energy of the middle 80% of its filled states, over all its element's atoms, and its marks are the means around their 10% and 90% points. Its count includes its share of the bonds, so a formally empty shell has one too.", "Energies are from the Fermi level, and states are counted down to −12 eV, or −17 for V 3d. A shell may have gaps between its marks, so its centre is a mean and needn't be a level. Weight in a distant band can pull a mark far out, and the centre too.", "Densities of states are of both spins, and are converged to about 5%, except beside narrow peaks and in dips. Those at the Fermi level are averaged over about 0.1 eV, so beside a steep edge they take in its tail.", "The rest of the states lies in shells that aren't named, such as most elements' outer s, or in no orbital, as between the atoms. Most metals' empty p shells aren't projected on, so their neighbours' counts and shares take in part of that weight.", "These states are calculated without spin–orbit coupling, which would split Pt 5d."], "caution": "The crystal's structure or ground state is in some doubt; see the notes after the results.", "structure": {"cell": {"a": 2.728, "b": 3.827, "c": 8.36}, "sites": [["V", "2a", 0, 0, 0], ["Pt", "4i", 0, 0, 0.3382]], "relaxed_in": "r²SCAN", "starting_structure": "a measured one from the Crystallography Open Database"}, "values": {"filled_shells": {"V 3d": {"electrons_per_atom": 3.8, "centre_eV": -2.01, "lower_mark_eV": -5.4, "upper_mark_eV": -0.3}, "Pt 5d": {"electrons_per_atom": 8.9, "centre_eV": -3.8, "lower_mark_eV": -6.1, "upper_mark_eV": -1.2}}, "states_at_the_fermi_level_per_eV_per_atom": 0.55, "mean_states_per_eV_per_atom_in_ranges_from_the_fermi_level": {"−1.5 to 0 eV": 1.1, "−0.3 to 0 eV": 0.69, "0 to 0.3 eV": 0.53, "0 to 1.5 eV": 0.85}, "shares_at_the_fermi_level_percent": {"V 3d": 52, "Pt 5d": 35, "the rest": 13}, "states_at_the_fermi_level_per_eV_per_atom_of_its_element": {"V 3d": 0.85, "Pt 5d": 0.28}}, "ground_state": {"method": "r²SCAN", "program": "our DFT code", "energy_above_hull_meV_per_atom": 0, "magnetic_order": "antiferromagnetic"}, "notes_on_the_results": {"notes": ["Within 1.5 eV of the Fermi level the density of states, per eV and atom and averaged over about 0.1 eV, is highest (1.72) at −1.35 eV. It stays above half of that from −1.78 to −0.53 eV. Within 1.5 eV of the Fermi level it is lowest (0.52) at +0.10 eV.", "The remaining notes are on the crystal's structure and ground state.", "Only some starts reach its moments, and DFT often gives such a metal moments that the real one lacks, so this one's may not be real."]}, "run_times": {"this_property": ["Our DFT code, r²SCAN single point with density of states (6 atoms, 648 k-points, 4,335-point k-mesh for the density of states, spin-polarised): 35 s on 16 vCPUs (AMD EPYC)."]}}